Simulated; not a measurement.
{"material": "amorphous SiO₂/largely crystalline HfO₂ with an oxide layer of 75% Pb and 25% Sm", "family": "dipole layers between amorphous silica and largely crystalline hafnia", "design": {"dopant": "Pb", "codopant": "Sm", "share": 25}, "added_cations_1e14_per_cm2": {"Pb": 5.44, "Sm": 1.81}, "method": "Learned potentials made this structure. NEP89 quenched the two films, and PET-MAD relaxed them, and then, with every mass set to 25 u, melted the middle of the stack at 5000 K, held it at 3200 K for 4.5 ps, cooled it to 1400 K in 9 ps and then to 100 K, and relaxed it. r²SCAN in our DFT code at 500 eV (PAW, Γ point, dipole correction) then relaxed it for up to 12 steps, towards 0.12 eV/Å. Atoms tagged 0 stayed where the potentials put them, and those tagged 2 moved as one body. The undoped stacks' and crystalline oxides' values were calculated beforehand in our DFT code, with the same PAW files. A threshold shift is the vacuum step of a blank, which is the same stack with a layer of HfO₂, less this stack's. The learned potential is poor for open 4f shells, so it melted Y in place of Sm, and only the DFT relaxation tells the two apart. There Sm is trivalent, with its 4f electrons held in the core, so their levels are left out of the gap.", "check_against_measurements": "This method missed its check: for six elements, differences between mean shifts were 0.32 V off, where 0.25 was allowed and predicting no change gives 0.44. That supports a large change's direction, and not its size. The other quantities are unchecked. No measured shift was compared for Pb. No measured shift was compared for Sm.", "limits": "There is no silicon channel, gate metal or fixed charge, and the layer was put at the interface by hand. The potentials have no explicit long-range electrostatics. PET-MAD's energies favour large dipoles more than r²SCAN's do, so it probably exaggerates differences between layers. The slab's free faces can set its gap. The melt's height is fixed by an assumed volume for each oxide, which the added thickness mostly repeats.", "note": "This is one small glass. Its step scatters from glass to glass by 0.6 to 1.2 V, depending on the layer, so only the mean of many is a prediction. A state's shares are as our DFT code divides it among the atoms, and another division would give other shares.", "caution": "Some of these results are doubtful; see the notes after them.", "zero_of_the_shifts": "The blank only adds HfO₂ to HfO₂, which should shift nothing, yet its vacuum step lies 0.26 ± 0.05 V from that of the stack with no layer, for an unknown cause. So the zero of these shifts is unsure by about that much, and those from the blank were mostly more negative than the measured ones.", "threshold_shift_of_all_cells_V": {"mean": -0.701, "standard_error": 0.072, "cells": 126, "mean_from_the_stack_with_no_layer": -0.436}, "r2SCAN": {"vacuum_step_hafnia_less_silica_eV": -0.704, "slab_gap_eV": 2.716, "highest_filled_state_shares": {"O": 0.77, "Si": 0.02, "Hf": 0.02, "Pb": 0.19, "Sm": 0.01}, "lowest_empty_state_shares": {"O": 0.36, "Si": 0.01, "Hf": 0.01, "Pb": 0.54, "Sm": 0.07}, "threshold_shift_V": -0.303, "largest_force_left_eV_per_angstrom": 0.081, "dopants": {"Pb": {"effective_coordination_number": 2.88, "oxygen_bond_angstrom": 2.295, "share_of_its_oxygens_on_Si": 0.6, "share_of_its_oxygens_on_Hf": 0.53}, "Sm": {"effective_coordination_number": 5.28, "oxygen_bond_angstrom": 2.324, "share_of_its_oxygens_on_Si": 0.1, "share_of_its_oxygens_on_Hf": 0.9}}, "Si_O_Si_bridges": 42, "oxygens_on_one_Si": 12, "O_O_bonds": 0}, "structure_from_the_learned_potentials": {"cell_angstrom": [10.5, 10.5, 30.0], "elements": "O Si O Si O O O O O O Si O Si O O O O Si O Si O O O Si O O Si O O O O Si Si Si O O Si O Si O O O O O O O Si Si Si O Si O Si Si O Si O O O O Si O Si Si O O O O O O Si O O Hf O O Hf Hf Hf Hf O Hf O O Hf O Hf Hf Hf Hf O Hf O O O Hf O O Hf Hf O O O O O O O O O O O Hf Hf O O O O O Hf O Hf Hf O Hf Hf O O O Hf O O O O O O O Hf O O O O O O O Pb O O Pb Pb Sm Pb O O O O Sm O O Pb O Pb", "tags": "01110011101001001010010001100110000011100011000111010000011110111111101121121222211212222111122112211222212212121121222121121112222112111112121111111111111111111", "positions_angstrom": [[3.092, 1.121, 7.833], [0.415, 6.488, 17.013], [5.414, 5.716, 10.024], [5.869, 9.078, 10.996], [2.183, 6.984, 6.042], [3.866, 6.94, 8.082], [1.616, 2.204, 9.825], [8.491, 8.544, 12.926], [3.894, 1.023, 11.011], [9.058, 6.115, 8.751], [3.156, 10.062, 10.904], [5.565, 9.463, 7.674], [1.804, 0.98, 8.798], [0.301, 4.35, 9.498], [3.583, 2.873, 6.019], [0.832, 9.074, 6.68], [8.519, 1.507, 10.412], [8.568, 6.41, 7.24], [2.022, 10.166, 9.742], [7.041, 9.083, 8.236], [3.903, 4.361, 8.316], [7.024, 6.896, 14.43], [1.005, 6.893, 8.353], [4.42, 4.039, 6.802], [9.868, 6.897, 6.351], [7.557, 6.404, 11.677], [5.435, 1.439, 11.281], [9.535, 0.22, 5.672], [8.294, 2.97, 8.301], [10.428, 2.66, 11.789], [4.354, 9.016, 10.457], [8.001, 0.454, 6.205], [0.483, 0.132, 6.407], [3.167, 1.306, 6.228], [6.786, 10.088, 5.467], [8.024, 4.979, 6.618], [1.812, 5.89, 11.493], [8.086, 2.979, 12.896], [6.558, 3.326, 13.27], [7.524, 7.674, 7.482], [7.779, 2.079, 6.026], [0.487, 0.898, 7.854], [6.98, 8.798, 9.832], [0.4, 6.48, 10.864], [7.997, 10.326, 7.734], [5.934, 3.531, 7.008], [3.774, 6.914, 6.438], [7.666, 2.676, 9.794], [0.867, 3.347, 10.676], [1.09, 5.0, 17.096], [7.532, 3.424, 6.95], [5.965, 4.602, 12.438], [3.947, 5.738, 9.189], [5.308, 9.598, 6.077], [4.627, 8.132, 5.726], [0.841, 7.464, 6.829], [4.285, 0.281, 5.66], [6.062, 2.223, 10.01], [5.918, 8.155, 12.354], [6.252, 0.045, 11.535], [9.554, 2.295, 13.13], [4.343, 5.45, 5.974], [0.054, 5.964, 9.353], [6.591, 5.234, 11.065], [7.617, 4.185, 10.405], [2.142, 6.556, 12.89], [1.816, 4.268, 11.622], [2.899, 6.131, 10.314], [9.398, 0.653, 13.135], [1.712, 0.873, 5.595], [7.342, 7.409, 12.939], [5.562, 2.143, 12.732], [3.71, 3.137, 22.526], [7.52, 7.09, 16.493], [0.123, 6.614, 18.679], [8.91, 8.383, 24.481], [4.084, 6.338, 20.493], [10.207, 3.132, 24.109], [2.296, 8.384, 23.008], [4.959, 3.132, 24.111], [6.431, 10.132, 22.719], [9.409, 3.124, 20.473], [9.542, 6.53, 16.19], [8.959, 6.632, 22.523], [9.296, 9.981, 20.388], [8.91, 1.385, 24.481], [10.207, 6.632, 24.109], [10.208, 10.131, 24.11], [7.544, 1.382, 23.005], [1.344, 4.953, 19.297], [5.074, 8.129, 20.335], [3.903, 9.89, 20.42], [1.434, 7.748, 16.869], [8.959, 10.131, 22.524], [3.661, 8.385, 24.484], [6.562, 3.38, 19.757], [2.17, 1.699, 17.456], [3.661, 4.889, 24.485], [2.295, 4.886, 23.009], [8.963, 6.618, 20.316], [8.333, 3.399, 18.787], [0.851, 4.883, 24.531], [3.661, 1.386, 24.484], [8.911, 4.884, 24.482], [1.182, 6.634, 22.72], [10.18, 2.781, 14.525], [8.961, 3.133, 22.523], [6.104, 8.382, 24.529], [10.248, 1.272, 20.611], [6.432, 3.132, 22.72], [5.345, 10.462, 19.172], [4.958, 10.132, 24.11], [5.315, 4.044, 16.396], [8.036, 7.198, 18.61], [6.103, 1.382, 24.532], [4.108, 5.579, 16.236], [1.182, 3.133, 22.722], [1.182, 10.134, 22.721], [7.545, 4.882, 23.006], [7.895, 9.099, 15.878], [2.294, 1.384, 23.01], [1.359, 8.316, 19.17], [0.282, 9.999, 18.85], [7.544, 8.383, 23.006], [6.654, 8.772, 19.132], [4.198, 2.479, 15.803], [0.676, 3.096, 19.183], [3.71, 10.134, 22.526], [4.958, 6.632, 24.109], [6.431, 6.632, 22.719], [3.71, 6.635, 22.525], [7.765, 8.358, 20.896], [2.684, 1.079, 20.657], [0.853, 8.383, 24.533], [2.85, 6.646, 18.865], [5.557, 2.842, 18.079], [1.358, 1.175, 19.192], [7.797, 4.837, 20.862], [5.283, 4.936, 20.001], [0.853, 1.382, 24.533], [7.01, 5.171, 16.816], [6.103, 4.881, 24.531], [10.315, 8.2, 20.563], [5.87, 7.841, 17.472], [6.235, 10.124, 14.78], [6.544, 3.484, 14.863], [2.492, 8.384, 20.876], [3.46, 8.068, 13.539], [9.435, 10.189, 11.089], [4.224, 0.927, 17.373], [1.97, 3.177, 15.597], [2.527, 9.556, 12.285], [2.857, 9.694, 18.642], [7.552, 1.902, 20.819], [4.457, 9.681, 16.026], [3.776, 7.587, 16.935], [2.54, 4.988, 20.862], [10.315, 5.027, 20.576], [8.813, 3.813, 16.432], [8.041, 10.138, 18.947], [9.754, 9.325, 14.626]]}, "structure_after_r2SCAN": {"cell_angstrom": [10.5, 10.5, 30.0], "elements": "O Si O Si O O O O O O Si O Si O O O O Si O Si O O O Si O O Si O O O O Si Si Si O O Si O Si O O O O O O O Si Si Si O Si O Si Si O Si O O O O Si O Si Si O O O O O O Si O O Hf O O Hf Hf Hf Hf O Hf O O Hf O Hf Hf Hf Hf O Hf O O O Hf O O Hf Hf O O O O O O O O O O O Hf Hf O O O O O Hf O Hf Hf O Hf Hf O O O Hf O O O O O O O Hf O O O O O O O Pb O O Pb Pb Sm Pb O O O O Sm O O Pb O Pb", "tags": "01110011101001001010010001100110000011100011000111010000011110111111101121121222211212222111122112211222212212121121222121121112222112111112121111111111111111111", "positions_angstrom": [[3.092, 1.121, 7.833], [0.22, 6.98, 16.82], [5.433, 5.784, 9.956], [5.827, 9.156, 10.925], [2.183, 6.984, 6.042], [3.866, 6.94, 8.082], [1.627, 2.214, 9.806], [8.438, 8.689, 12.743], [3.827, 1.063, 11.01], [9.058, 6.115, 8.751], [3.133, 10.078, 10.877], [5.565, 9.463, 7.674], [1.804, 0.98, 8.798], [0.346, 4.365, 9.418], [3.583, 2.873, 6.019], [0.832, 9.074, 6.68], [8.343, 1.488, 10.417], [8.568, 6.41, 7.24], [1.983, 10.166, 9.729], [7.041, 9.083, 8.236], [3.903, 4.361, 8.316], [6.976, 7.056, 14.3], [1.005, 6.893, 8.353], [4.42, 4.039, 6.802], [9.868, 6.897, 6.351], [7.568, 6.478, 11.592], [5.367, 1.517, 11.228], [9.535, 0.22, 5.672], [8.294, 2.97, 8.301], [10.304, 2.7, 11.63], [4.338, 9.092, 10.334], [8.001, 0.454, 6.205], [0.483, 0.132, 6.407], [3.167, 1.306, 6.228], [6.786, 10.088, 5.467], [8.024, 4.979, 6.618], [1.795, 5.869, 11.496], [8.048, 3.106, 12.869], [6.518, 3.458, 13.21], [7.524, 7.674, 7.482], [7.779, 2.079, 6.026], [0.487, 0.898, 7.854], [6.992, 8.852, 9.829], [0.391, 6.46, 10.857], [7.997, 10.326, 7.734], [5.934, 3.531, 7.008], [3.774, 6.914, 6.438], [7.592, 2.7, 9.768], [0.849, 3.361, 10.614], [0.968, 5.543, 16.907], [7.532, 3.424, 6.95], [5.922, 4.72, 12.37], [3.947, 5.738, 9.189], [5.308, 9.598, 6.077], [4.627, 8.132, 5.726], [0.841, 7.464, 6.829], [4.285, 0.281, 5.66], [5.965, 2.293, 9.938], [5.86, 8.196, 12.238], [6.166, 0.115, 11.506], [9.512, 2.392, 13.036], [4.343, 5.45, 5.974], [0.058, 5.968, 9.339], [6.595, 5.312, 11.005], [7.582, 4.214, 10.369], [2.124, 6.52, 12.897], [1.767, 4.246, 11.62], [2.908, 6.088, 10.333], [9.32, 0.764, 13.049], [1.712, 0.873, 5.595], [7.318, 7.533, 12.814], [5.544, 2.258, 12.66], [3.476, 3.712, 22.286], [7.343, 7.489, 16.345], [-0.1, 7.132, 18.468], [8.677, 8.958, 24.24], [3.852, 6.905, 20.268], [9.974, 3.707, 23.869], [2.062, 8.96, 22.768], [4.726, 3.708, 23.87], [6.197, 10.708, 22.478], [9.178, 3.679, 20.242], [9.354, 6.939, 15.99], [8.726, 7.207, 22.283], [9.073, 10.533, 20.14], [8.676, 1.96, 24.24], [9.973, 7.207, 23.868], [9.975, 10.706, 23.869], [7.31, 1.958, 22.765], [1.13, 5.49, 19.09], [4.846, 8.681, 20.091], [3.67, 10.448, 20.167], [1.156, 8.296, 16.655], [8.726, 10.706, 22.283], [3.428, 8.96, 24.244], [6.327, 3.962, 19.51], [1.885, 2.238, 17.162], [3.427, 5.464, 24.244], [2.061, 5.461, 22.769], [8.762, 7.156, 20.108], [8.107, 3.932, 18.532], [0.618, 5.458, 24.291], [3.427, 1.961, 24.243], [8.677, 5.459, 24.241], [0.948, 7.21, 22.48], [10.211, 2.896, 14.375], [8.727, 3.708, 22.282], [5.87, 8.957, 24.288], [10.009, 1.829, 20.364], [6.199, 3.707, 22.48], [5.137, 10.993, 18.944], [4.725, 10.707, 23.87], [5.126, 4.506, 16.149], [7.83, 7.692, 18.407], [5.869, 1.957, 24.291], [3.987, 6.08, 15.953], [0.948, 3.708, 22.481], [0.948, 10.71, 22.48], [7.312, 5.458, 22.765], [7.779, 9.417, 15.629], [2.06, 1.959, 22.769], [1.125, 8.865, 18.934], [0.06, 10.551, 18.615], [7.31, 8.958, 22.765], [6.437, 9.309, 18.904], [3.982, 3.022, 15.475], [0.431, 3.655, 18.946], [3.476, 10.709, 22.285], [4.724, 7.207, 23.869], [6.197, 7.207, 22.478], [3.477, 7.21, 22.284], [7.55, 8.93, 20.654], [2.462, 1.641, 20.355], [0.619, 8.958, 24.292], [2.615, 7.186, 18.656], [5.27, 3.395, 17.862], [1.11, 1.747, 18.916], [7.573, 5.39, 20.607], [5.06, 5.523, 19.754], [0.619, 1.957, 24.293], [6.836, 5.563, 16.667], [5.869, 5.456, 24.291], [10.099, 8.755, 20.328], [5.715, 8.366, 17.235], [6.178, 10.564, 14.551], [6.488, 3.684, 14.798], [2.263, 8.955, 20.635], [3.539, 8.008, 13.45], [9.422, 10.24, 11.028], [3.982, 1.421, 17.067], [1.768, 3.749, 15.256], [2.549, 9.511, 12.24], [2.654, 10.199, 18.372], [7.305, 2.491, 20.578], [4.313, 10.148, 15.672], [3.572, 8.124, 16.706], [2.327, 5.541, 20.643], [10.099, 5.57, 20.371], [8.602, 4.211, 16.265], [7.826, 10.674, 18.687], [9.703, 9.487, 14.503]]}, "notes_on_the_results": {"known_limit": "Where our DFT code holds a lanthanide's 4f shell in the core, it uses pslibrary's PAW files with an added f projector. That projector was set by agreement with VASP, so a repeat in VASP isn't wholly independent. "}, "run_times": ["melt and quench of 2 cells with the learned potential PET-MAD, 64 runs (161 atoms): 2,015 to 6,331 s each on 4 vCPUs (AMD EPYC, Intel Xeon).", "r²SCAN relaxation in our DFT code, 127 runs (161 atoms): 126 to 974 s each on 16 vCPUs (AMD EPYC, Intel Xeon).", "HSE06 single point in our DFT code, 4 runs (161 atoms): 677 to 1,255 s each on 16 vCPUs (AMD EPYC, Intel Xeon)."]}